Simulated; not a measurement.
{"material": "amorphous HfSiO₄", "defect": "interstitial Al", "method": "These results are calculated by density functional theory, in the hybrid HSE06 unless a key names another functional. The film is modelled by 6 periodic cells, with no surface, which were chosen from 8 for a low energy, a wide gap and few dangling bonds. First the learned potential PET-MAD-S 1.6 quenched them from the melt at about 70 K/ps, with springs to keep hot anions from pairing. r²SCAN then aged each by keeping whichever of over 100 local disturbances lowered it, and r²SCAN+rVV10 relaxed it to zero stress. Plain r²SCAN then relaxed its atoms once more. Each site is a random hollow of a cell. The film only relaxes about the defect, and isn't melted or annealed with it, so an impurity that was there during growth may be bonded otherwise. The search can move the defect by a bond or more, and to another place at each charge. Our plane-wave PAW DFT code relaxed each charge at fixed volume and spin, first in r²SCAN (500 eV) from distorted starts and from the neighbouring charges' structures, and then in HSE06 (450 eV) from the best of those, at Γ. Spin–orbit coupling and zero-point motion are left out. Charged cells have Kumagai and Oba's correction, and vertical levels that of Gake et al., both in our own code, with the film's dielectric constants from perturbation theory in r²SCAN, at Γ in one to three of its cells.", "known_error": "In our tests, mostly on vacancies, H and main-group guests in oxides and nitrides, a site's thermodynamic level in HSE06 moved by 0.05 eV in VASP at the same structures (root mean square), by 0.2 in a cell four times as large, and by 0.2 with 60% more starts, which moved a mean of six sites by 0.1. Most hardly moved, and a few by 1 eV or more. Those starts moved HSE06's vertical levels by 0.4 eV, and formation energies in both HSE06 and r²SCAN by 0.2, apart from two sites in Si₃N₄. Where we compared them, HSE06's gaps of such cells lay from about 1.5 eV under measured ones (SiO₂ and AlN) to about 1 over (Nb₂O₅), so whether a level near an edge is in a real film's gap isn't settled.", "check_against_measurements": "In HSE06, eleven vertical levels in amorphous oxides were 0.9 eV from measured absorption, photoemission and detrapping energies (root mean square), which misses our bar of 0.6, though an absorption also has the attraction that these leave out. The error in a change was 1.2 eV, against 2.1 for predicting none. HSE06's thermodynamic levels in two silicate glasses failed against redox potentials in melts: under 80% of pairs were in order, and changes were worse than predicting none. A melt compensates each charge and these cells don't, and the errors follow the defect's charge, by about 1 eV for each unit.", "definitions": "A level is the Fermi level at which two relaxed charges are equal in energy, whatever barrier lies between them. A vertical level keeps the atoms of its first charge, and has no attraction between electron and hole. Each method's edges are its own highest filled and lowest empty levels of the same cell with nothing added. They can be tail states, and they and the film's own traps can lie on the miscoordinated atoms that a fast quench leaves. U is the level at which a charge gains an electron less that at which it loses one. It is given only at sites where every carrier is on or beside the defect, and the spin on the Al changes in both steps with no bond between anions made or broken, so its mean needn't be the difference of the mean levels. A carrier counts as spread if under about half of it lies in a sphere of 15 atoms' volume. So small a cell can't hold a shallow, hydrogen-like state. A state with no unpaired electron is spin-restricted. Each method has its own state of each charge, which is the lowest that it found, except that one with a spread carrier has to be 0.7 eV lower to count, and one with a carrier trapped elsewhere 0.5 eV. Charges that weren't tried can be lower, as the film itself can trap further carriers. A bond is any contact within 0.45 Å of the covalent radii's sum that no third atom bridges at over 80°. Formation energies have the Fermi level at the method's own valence edge, and exchange atoms with fcc Al. They leave out what the glass itself gained, where undoing the defect shows a gain. If the Al held all the change, its formal valence would be the charge. An atom's spin or share is that in its Voronoi cell.", "charges_tried": ["+3", "+2", "+1"], "site": "4 of 6", "place_angstrom": [11.68, 8.0, 0.33], "the_host_cells_atoms_by_number_of_bonds_in_r2scan": {"Hf": {"5": 4, "6": 9, "7": 5}, "O": {"2": 37, "3": 33, "4": 2}, "Si": {"4": 18}}, "structure_before_relaxing_made_from_the_r2scan_host": {"lattice_angstrom": [[11.671, 0.136, -0.065], [0.136, 11.793, 0.113], [-0.066, 0.114, 11.023]], "positions_angstrom": {"Hf1": [11.41, 11.2, 8.56], "Hf2": [4.65, 9.94, 5.41], "Hf3": [6.62, 8.73, 2.95], "Hf4": [5.67, 0.86, 3.98], "Hf5": [9.27, 8.8, 1.05], "Hf6": [10.23, 3.2, 1.16], "Hf7": [3.83, 8.27, 1.97], "Hf8": [5.29, 6.45, 5.55], "Hf9": [5.61, 5.52, 9.22], "Hf10": [6.31, 8.98, 8.08], "Hf11": [10.28, 2.3, 8.36], "Hf12": [6.39, 11.01, 0.47], "Hf13": [8.24, 10.66, 5.15], "Hf14": [5.71, 2.35, 0.66], "Hf15": [7.97, 11.83, 8.65], "Hf16": [9.15, 7.39, 5.7], "Hf17": [7.79, 4.68, 6.71], "Hf18": [9.25, 2.15, 4.93], "O19": [7.54, 10.64, 6.95], "O20": [0.67, 1.09, 8.43], "O21": [11.48, 3.58, 7.49], "O22": [1.17, 6.86, 9.68], "O23": [1.81, 2.32, 6.34], "O24": [0.93, 4.69, 5.54], "O25": [10.71, 7.82, 8.32], "O26": [3.38, 10.98, 4.02], "O27": [9.76, 3.53, 10.1], "O28": [8.96, 8.13, 10.3], "O29": [9.8, 1.26, 1.34], "O30": [9.29, 5.88, 3.7], "O31": [0.27, 10.84, 6.74], "O32": [4.72, 10.29, 7.57], "O33": [9.98, 5.2, 1.3], "O34": [6.14, 0.87, 2.03], "O35": [3.28, 0.73, 7.89], "O36": [2.2, 9.01, 2.75], "O37": [5.1, 0.8, 10.74], "O38": [0.75, 9.47, 9.25], "O39": [7.55, 3.04, 0.27], "O40": [1.28, 7.79, 7.23], "O41": [2.63, 3.85, 2.88], "O42": [7.49, 4.55, 8.91], "O43": [5.82, 8.44, 6.19], "O44": [0.48, 3.04, 1.47], "O45": [7.77, 3.82, 4.8], "O46": [8.24, 8.19, 7.69], "O47": [6.71, 10.28, 9.63], "O48": [8.19, 11.91, 10.83], "O49": [2.85, 3.02, 0.34], "O50": [10.01, 11.86, 4.85], "O51": [3.21, 7.4, 0.32], "O52": [4.95, 3.49, 9.88], "O53": [6.02, 0.78, 8.04], "O54": [11.15, 2.63, 5.03], "O55": [9.58, 10.19, 8.83], "O56": [1.72, 5.28, 0.78], "O57": [2.62, 9.2, 5.48], "O58": [9.0, 2.96, 6.75], "O59": [11.02, 7.04, 5.2], "O60": [4.76, 8.36, 3.94], "O61": [8.16, 2.05, 8.95], "O62": [5.77, 5.23, 7.15], "O63": [3.35, 5.34, 9.81], "O64": [4.64, 2.51, 4.15], "O65": [10.49, 0.72, 9.95], "O66": [5.55, 7.44, 8.97], "O67": [5.17, 9.63, 1.46], "O68": [9.67, 0.57, 7.51], "O69": [6.45, 5.68, 0.0], "O70": [5.45, 6.95, 2.13], "O71": [7.2, 4.95, 2.42], "O72": [1.85, 6.92, 4.72], "O73": [10.32, 10.45, 0.78], "O74": [4.59, 5.15, 4.21], "O75": [0.56, 10.4, 4.23], "O76": [7.75, 9.99, 1.79], "O77": [9.26, 3.27, 3.03], "O78": [0.17, 5.55, 3.18], "O79": [9.28, 5.81, 6.89], "O80": [6.27, 10.54, 4.17], "O81": [7.31, 6.32, 5.37], "O82": [7.77, 7.42, 1.72], "O83": [2.49, 3.04, 8.75], "O84": [10.49, 7.73, 2.14], "O85": [10.0, 9.55, 5.61], "O86": [8.04, 8.71, 4.37], "O87": [7.51, 0.94, 4.7], "O88": [4.97, 3.69, 1.9], "O89": [4.8, 0.22, 5.76], "O90": [3.67, 6.99, 6.59], "Si91": [9.37, 8.56, 8.81], "Si92": [6.72, 6.18, 1.47], "Si93": [3.33, 3.66, 9.94], "Si94": [0.61, 7.98, 8.66], "Si95": [10.43, 6.18, 2.49], "Si96": [9.82, 11.92, 0.34], "Si97": [11.12, 10.73, 5.34], "Si98": [4.7, 0.16, 7.4], "Si99": [4.22, 3.85, 3.33], "Si100": [2.11, 9.98, 4.02], "Si101": [0.49, 3.26, 6.1], "Si102": [2.05, 1.76, 7.84], "Si103": [0.53, 5.99, 4.7], "Si104": [2.3, 6.34, 10.68], "Si105": [8.12, 3.38, 9.85], "Si106": [1.89, 3.8, 1.45], "Si107": [8.33, 4.56, 3.47], "Si108": [2.34, 7.66, 6.06], "Al109": [11.68, 8.0, 0.33]}}, "gap_in_hse06_ev": 5.93, "gap_in_r2scan_ev": 4.77, "levels": [{"charges": "+3/+2", "above_valence_edge_in_hse06_ev": 4.43, "below_conduction_edge_in_hse06_ev": 1.5, "above_valence_edge_in_r2scan_ev": 3.42}, {"charges": "+2/+1", "above_valence_edge_in_hse06_ev": 3.12, "below_conduction_edge_in_hse06_ev": 2.82, "above_valence_edge_in_r2scan_ev": 2.55}, {"charges": "+3/+1", "above_valence_edge_in_hse06_ev": 3.78, "below_conduction_edge_in_hse06_ev": 2.16, "above_valence_edge_in_r2scan_ev": 2.99}], "vertical_levels": [{"from_charge": "+2", "to_charge": "+3", "above_valence_edge_in_hse06_ev": 1.16, "below_conduction_edge_in_hse06_ev": 4.78}, {"from_charge": "+2", "to_charge": "+1", "above_valence_edge_in_hse06_ev": 4.96, "below_conduction_edge_in_hse06_ev": 0.97}, {"from_charge": "+1", "to_charge": "+2", "above_valence_edge_in_hse06_ev": 0.33, "below_conduction_edge_in_hse06_ev": 5.61}], "u_by_charge_in_hse06_ev": {"+2": -1.32}, "states_in_hse06": [{"charge": "+3", "unpaired_electrons": 0, "lowest_of_the_charges_tried_at_fermi_levels": "below 3.78 eV", "formation_energy_in_r2scan_ev": -7.31, "correction_included_in_hse06_ev": 1.47, "bonds_of_the_added_Al": "O at 1.69, O at 1.78, O at 1.85, O at 1.85 Å", "unpaired_electrons_tried_in_either_method": [0], "starts": {"HSE06": 1, "r²SCAN": 12}, "largest_force_ev_per_angstrom": 0.008, "relaxed_positions_of_atoms_that_moved_over_0.15_angstrom": {"Hf4": [5.62, 1.38, 4.55], "Hf5": [8.02, 9.61, 0.22], "Hf6": [10.48, 3.04, 1.12], "Hf7": [3.66, 7.53, 2.49], "Hf12": [4.95, 11.15, 2.04], "Hf13": [8.22, 10.76, 5.04], "Hf14": [5.4, 2.35, 0.82], "Hf16": [9.08, 7.49, 5.58], "Hf18": [9.36, 2.23, 4.82], "O19": [7.54, 10.74, 6.84], "O20": [0.55, 1.11, 8.34], "O22": [1.17, 6.71, 9.82], "O23": [1.87, 2.43, 6.45], "O25": [10.85, 7.78, 8.21], "O26": [3.4, 10.9, 3.64], "O27": [9.63, 3.36, 10.19], "O28": [9.33, 8.29, 10.3], "O29": [9.83, 1.12, 1.41], "O30": [9.6, 6.03, 3.42], "O33": [10.61, 5.01, 1.3], "O34": [5.45, 1.22, 2.63], "O35": [3.15, 0.63, 8.03], "O36": [2.14, 8.67, 3.03], "O37": [4.64, 0.6, 11.41], "O38": [0.28, 9.19, 9.98], "O39": [7.25, 2.77, 0.21], "O40": [1.64, 8.37, 7.78], "O41": [2.7, 3.67, 2.96], "O43": [6.12, 8.55, 6.09], "O44": [0.71, 2.58, 1.47], "O45": [8.05, 4.01, 4.6], "O47": [7.04, 9.99, 9.53], "O48": [8.36, 11.72, 10.72], "O49": [3.18, 2.87, 0.46], "O51": [3.15, 7.01, 0.65], "O52": [4.94, 3.35, 9.82], "O53": [5.89, 0.62, 8.24], "O55": [9.62, 10.15, 8.67], "O56": [1.67, 4.87, 0.72], "O57": [2.65, 9.5, 5.56], "O60": [4.8, 8.23, 4.16], "O64": [4.85, 3.17, 4.61], "O65": [10.73, 0.52, 10.12], "O66": [5.64, 7.32, 8.92], "O67": [4.65, 9.16, 1.83], "O70": [5.71, 6.8, 2.33], "O71": [7.68, 5.1, 2.06], "O72": [1.82, 7.11, 5.32], "O73": [10.04, 10.2, 0.84], "O74": [4.15, 5.65, 4.0], "O76": [6.88, 10.32, 1.7], "O77": [9.49, 3.29, 2.92], "O78": [0.54, 5.95, 3.28], "O79": [9.2, 5.88, 6.78], "O80": [6.11, 10.69, 4.13], "O81": [7.26, 6.38, 5.18], "O82": [7.61, 7.79, 1.27], "O83": [2.33, 2.92, 8.96], "O84": [10.98, 7.64, 1.53], "O86": [8.04, 8.86, 4.16], "O87": [7.55, 1.09, 4.77], "O88": [5.09, 3.88, 2.09], "O89": [4.61, 0.26, 5.89], "O90": [3.9, 7.53, 6.72], "Si91": [9.49, 8.53, 8.68], "Si92": [6.85, 6.27, 1.32], "Si94": [0.62, 7.93, 8.94], "Si95": [10.87, 6.24, 2.3], "Si98": [4.58, 0.06, 7.55], "Si99": [4.22, 4.11, 3.43], "Si103": [0.57, 6.18, 4.89], "Si104": [2.29, 6.09, 10.79], "Si105": [7.98, 3.21, 9.89], "Si106": [2.02, 3.5, 1.51], "Si107": [8.66, 4.69, 3.24], "Si108": [2.44, 8.06, 6.42], "Al109": [10.86, 8.73, 0.25]}}, {"charge": "+2", "unpaired_electrons": 1, "carriers": "on or beside the defect", "formation_energy_in_r2scan_ev": -3.89, "correction_included_in_hse06_ev": 0.94, "bonds_of_the_added_Al": "O at 1.89, O at 1.89, O at 1.91 Å", "atoms_with_most_spin": [{"atom": "Al109", "spin": 0.62}], "other_minima": [{"uncorrected_energy_over_this_in_hse06_ev": 0.29, "unpaired_electrons": 1}], "unpaired_electrons_tried_in_either_method": [1], "starts": {"HSE06": 2, "r²SCAN": 21}, "largest_force_ev_per_angstrom": 0.04, "relaxed_positions_of_atoms_that_moved_over_0.15_angstrom": {"Hf5": [8.99, 8.92, 0.92], "O24": [0.75, 4.68, 5.44], "O25": [10.67, 7.7, 8.43], "O26": [3.23, 10.89, 3.93], "O28": [8.76, 8.17, 10.24], "O30": [9.31, 5.98, 3.59], "O36": [1.87, 9.01, 2.64], "O37": [5.25, 0.87, 10.65], "O48": [8.45, 11.46, 10.93], "O60": [4.6, 8.45, 3.86], "O61": [8.21, 1.91, 9.1], "O65": [10.69, 0.52, 10.03], "O73": [10.59, 10.33, 1.09], "O75": [0.38, 10.3, 4.13], "O76": [7.62, 10.03, 1.88], "O78": [0.2, 5.76, 3.07], "O84": [10.54, 7.89, 1.93], "Si96": [10.03, 11.8, 0.42], "Si100": [1.96, 9.94, 4.04], "Al109": [11.96, 9.1, 1.53]}}, {"charge": "+1", "unpaired_electrons": 0, "carriers": "on or beside the defect", "lowest_of_the_charges_tried_at_fermi_levels": "above 3.78 eV", "formation_energy_in_r2scan_ev": -1.34, "correction_included_in_hse06_ev": 0.34, "bonds_of_the_added_Al": "O at 1.91 Å", "other_minima": [{"uncorrected_energy_over_this_in_hse06_ev": 0.26, "unpaired_electrons": 0}], "unpaired_electrons_tried_in_either_method": [0, 2], "starts": {"HSE06": 2, "r²SCAN": 21}, "largest_force_ev_per_angstrom": 0.036, "relaxed_positions_of_atoms_that_moved_over_0.15_angstrom": {"O73": [10.45, 10.5, 0.87], "Al109": [12.34, 10.68, 1.07]}}]}